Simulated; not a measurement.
{"formula": "C16H10BrFO", "space_group": "P-1", "property": "effective masses", "method": {"name": "r²SCAN+rVV10 without spin–orbit coupling or phonons, as the bare bands' conductivity masses, averaged over each edge's carriers at 300 K", "program": "The DFT code and BoltzTraP2 26.3.1"}, "notes": ["A carrier's mass is the harmonic mean over directions.", "The distance to the next band is the least at one k-point, among the states within 0.1 eV of the edge.", "A density-of-states mass gives the effective density of states at 300 K, and can lie under the conductivity mass where a band isn't parabolic.", "Coordinates of k are in the reciprocal axes of the conventional cell.", "The remaining notes are on the crystal's structure and ground state.", "In a crystal of molecules, the gap in r²SCAN+rVV10 was typically 35 to 45% narrower than by G₀W₀ in our tests."], "values": {"electron_mass_mₑ": 18, "electron_masses_by_direction_mₑ": {"at 28° from [101]": 11, "at 8° from [1−1−1]": 24, "at 17° from [110]": 31}, "electron_density_of_states_mass_mₑ": 9.5, "effective_density_of_conduction_states_at_300_K_per_cm3": 7.3e+20, "conduction_bottom_at": "zone-boundary point k = (0.5, −0.5, 0)", "distance_to_the_next_conduction_band_eV": 0.02, "hole_mass_mₑ": 9.9, "hole_masses_by_direction_mₑ": {"at 3° from [101]": 4.2, "at 3° from [110]": 27, "at 22° from [1−1−1]": 39}, "hole_density_of_states_mass_mₑ": 10, "effective_density_of_valence_states_at_300_K_per_cm3": 7.9e+20, "valence_top_at": "near k = (0.04, −0.23, 0.42)", "distance_to_the_next_valence_band_eV": 0.14}, "structure": {"cell": {"a": 7.2, "b": 7.196, "c": 13.059, "alpha": 102.77, "beta": 96.43, "gamma": 111.96}, "sites": [["C", "2i", 0.0026, 0.1432, 0.3227], ["C", "2i", 0.0591, 0.8681, 0.7838], ["C", "2i", 0.0471, 0.6782, 0.1857], ["C", "2i", 0.0815, 0.1655, 0.1493], ["C", "2i", 0.0911, 0.6829, 0.2923], ["C", "2i", 0.2021, 0.7017, 0.1294], ["C", "2i", 0.208, 0.1917, 0.3611], ["C", "2i", 0.2847, 0.2094, 0.1895], ["C", "2i", 0.2865, 0.7086, 0.3426], ["C", "2i", 0.3099, 0.2185, 0.4711], ["C", "2i", 0.3126, 0.7093, 0.4542], ["C", "2i", 0.3507, 0.2244, 0.2958], ["C", "2i", 0.3962, 0.7269, 0.1748], ["C", "2i", 0.4379, 0.7293, 0.2813], ["C", "2i", 0.4416, 0.7288, 0.643], ["C", "2i", 0.4724, 0.7373, 0.5308], ["H", "2i", -0.0258, 0.6714, 0.3393], ["H", "2i", 0.0318, 0.1586, 0.0667], ["H", "2i", 0.1026, 0.3413, 0.8532], ["H", "2i", 0.1039, 0.888, 0.6243], ["H", "2i", 0.2168, 0.9014, 0.8171], ["H", "2i", 0.1701, 0.6818, 0.4823], ["H", "2i", 0.3299, 0.575, 0.6424], ["H", "2i", 0.386, 0.8441, 0.6799], ["H", "2i", 0.4119, 0.2525, 0.6815], ["H", "2i", 0.5111, 0.7421, 0.1266], ["O", "2i", 0.2226, 0.2076, 0.5467], ["Br", "2i", 0.4746, 0.2474, 0.0977], ["F", "2i", 0.1634, 0.7014, 0.0258]], "relaxed_in": "r²SCAN+rVV10", "starting_structure": "a measured one from the Crystallography Open Database"}, "ground_state": {"method": "r²SCAN+rVV10", "program": "dft", "energy_above_hull_meV_per_atom": 229, "magnetic_order": "none"}, "notes_on_the_results": {"notes": ["The remaining notes are on the crystal's structure and ground state.", "Its volume ends 7% smaller than in the measured structure from which it began. The calculation leaves out thermal and zero-point expansion."], "on_the_method": {"known_error": "We have no test on crystals of molecules or on bands as narrow as its electrons' and holes', whose masses depend strongly on the functional, and whose real carriers often hop as small polarons."}}, "run_times": {"this_property": ["r²SCAN+rVV10 single point with band energies, 6 runs (58 atoms, 18 k-points): from 6 s (bands at 1 k-point) to 77 s (bands at 320 k-points) on 16 vCPUs, summing to 3.6 min.", "BoltzTraP2, band interpolation and Boltzmann transport (58 atoms, 6 bands, 324 irreducible k-points): 4 s on 4 vCPUs (AMD EPYC).", "Together these used 58 vCPU-minutes."]}}